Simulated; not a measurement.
{"formula": "SrGaSbO5", "space_group": "C2/c", "property": "elastic stiffness", "method": {"name": "r²SCAN, from the stresses under strains of about 1% with the atoms relaxed, at 0 K", "program": "dft", "known_error": "In our tests of r²SCAN on semiconductors and insulators without moments, the bulk modulus was typically 6% from the measured one (167 crystals), and the shear modulus 4%, mostly too high (57)."}, "notes": ["The constants are the independent ones, in Voigt's notation, with x along a and y in the plane of a and b.", "The values leave out spin–orbit coupling.", "The remaining notes are on the crystal's structure and ground state.", "The gap in r²SCAN is typically 20 to 30% too narrow, by our tests."], "structure": {"cell": {"a": 6.868, "b": 9.275, "c": 7.376, "beta": 113.97}, "sites": [["Sr", "4e", 0, 0.3346, 0.25], ["Ga", "4e", 0, 0.6893, 0.25], ["Sb", "4a", 0, 0, 0], ["O", "4e", 0, 0.0699, 0.25], ["O", "8f", 0.0993, 0.1987, 0.5994], ["O", "8f", 0.1979, 0.4389, 0.9188]], "relaxed_in": "r²SCAN", "starting_structure": "a calculated one from the Alexandria database"}, "values": {"bulk_modulus_GPa": null, "shear_modulus_GPa": null, "young_modulus_GPa": null, "poisson_ratio": null, "elastically_stable": false, "elastic_constants_GPa": {"C11": 173, "C12": 71.1, "C13": 73.1, "C22": 260, "C23": 89.5, "C33": 226, "C44": 11.7, "C55": 85.1, "C66": 47.3, "C15": 58.9, "C25": 12.4, "C35": -10.3, "C46": 33.9}, "density_g_per_cm3": 5.56}, "ground_state": {"method": "r²SCAN", "program": "dft", "energy_above_hull_meV_per_atom": 0, "magnetic_order": "none"}, "notes_on_the_results": {"notes": ["The crystal is mechanically unstable, and has no moduli: a strain in the proportions ε₄ = 1, ε₆ = −0.6 lowers its energy."]}, "run_times": {"this_property": ["r²SCAN relaxation in a fixed cell for the elastic constants, 9 runs (16 atoms, 100 k-points): from 11 s (3 steps) to 26 s (6 steps) on 16 vCPUs (AMD EPYC), summing to 2.8 min."]}}